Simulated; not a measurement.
{"formula": "AgIrBr4", "space_group": "C2/m", "property": "Mössbauer parameters", "of": {"nucleus": "193Ir"}, "method": {"name": "r²SCAN+rVV10", "program": "dft", "known_error": "These runs use's own PAW data, which differ from the ground state's."}, "notes": ["Spin–orbit coupling is left out, which can move the gradients at and beside Ir. In our tests it moved some heavy elements' by next to nothing, and Bi's in Bi₂Se₃ by over half.", "The remaining notes are on the crystal's structure and ground state.", "r²SCAN+rVV10 puts Cu's and Ag's filled d levels too high, so such a compound's gap is typically 1 to 2 eV too narrow, and can close."], "values": {"sites": {"Ir": {"isomer_shift_mm_per_s": -1.72, "quadrupole_splitting_mm_per_s": -2.51, "Vzz_1e21_V_per_m2": -16.0, "asymmetry": 0.33, "Vzz_axis": "towards a neighbouring Br"}}}, "structure": {"cell": {"a": 11.692, "b": 3.748, "c": 7.129, "beta": 102.53}, "sites": [["Ag", "2a", 0, 0, 0], ["Ir", "2d", 0, 0.5, 0.5], ["Br", "4i", 0.1189, 0, 0.4091], ["Br", "4i", 0.3726, 0, 0.1688]], "relaxed_in": "r²SCAN+rVV10", "starting_structure": "a calculated one from the Alexandria database"}, "ground_state": {"method": "r²SCAN+rVV10", "program": "dft", "energy_above_hull_meV_per_atom": 37, "magnetic_order": "none"}, "notes_on_the_results": {"notes": ["The parameters are for atoms at rest. Velocities are for the γ ray of 73 keV. The splitting has the sign of eQVzz, for the ground level's tabulated quadrupole moment Q of +751 mb (Stone, IAEA, INDC(NDS)-0833, 2021).", "By Löwdin's projections in the DFT code, Ir's d orbitals hold 7.81 electrons, and dxy + dx²−y² − (dxz + dyz)/2 − dz² is −0.10, with z along the axis of Vzz. These counts move charge from anions to cations, so they compare only between sites with like neighbours, and to about 0.03 electron. A positive imbalance makes Vzz more positive, but uneven p orbitals, which aren't counted, often outweigh it.", "The isomer shift is against Ir metal, from the density at the nucleus by a straight line that is fitted to the measured shifts of 7 sites. So few sites make the known error itself unsure, and five of them are complex ions, which we calculated in salts of our own choice."]}, "run_times": {"this_property": ["r²SCAN+rVV10 single point with electric field gradients (6 atoms, 288 k-points): 22 s on 4 vCPUs (Intel Xeon).", "r²SCAN+rVV10 single point (6 atoms, 288 k-points): 34 s on 4 vCPUs (Intel Xeon).", "Together these used 3.7 vCPU-minutes."]}}